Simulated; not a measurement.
{"formula": "Zn3FeCr8Se16", "space_group": "R3m", "property": "Bader charges", "method": {"name": "r²SCAN, with Bader's analysis of the density", "program": "our DFT code", "known_error": "In our tests on over 100 crystals, our DFT code's and VASP's mean charges of an element differed by 0.01 e in the median, and by about 0.3 e at most, in perchlorates, where our DFT code's match a calculation with all the electrons."}, "notes": ["A Bader charge is not an oxidation state: in a salt it's usually smaller, and in an alloy it also counts how the atoms share the space.", "Our own script averages the atoms' charges, and gives any maximum of the density on a bond between two like atoms of a non-metal or metalloid to those atoms.", "The remaining notes are on the crystal's structure and ground state.", "r²SCAN's large moments can open a gap in a chalcogenide or pnictide of Fe, Co or Ni that is really a metal, as FeSe is, though a real gap may also be over twice as wide.", "r²SCAN can choose the wrong magnetic order, or give one to a crystal that really has none."], "values": {"mean_charges_e": {"Zn": 0.84, "Fe": 0.98, "Cr": 1.28, "Se": -0.86}, "mean_basin_volumes_Å3": {"Zn": 15.0, "Fe": 14.8, "Cr": 10.7, "Se": 27.4}}, "structure": {"cell": {"a": 7.446, "c": 36.474}, "sites": [["Zn", "3a", 0, 0, 0], ["Zn", "3a", 0, 0, 0.125], ["Zn", "3a", 0, 0, 0.5001], ["Fe", "3a", 0, 0, 0.625], ["Cr", "3a", 0, 0, 0.3122], ["Cr", "3a", 0, 0, 0.8126], ["Cr", "9b", 0.1669, 0.8331, 0.3958], ["Cr", "9b", 0.1671, 0.8329, 0.896], ["Se", "3a", 0, 0, 0.1922], ["Se", "3a", 0, 0, 0.4328], ["Se", "3a", 0, 0, 0.692], ["Se", "3a", 0, 0, 0.9328], ["Se", "9b", 0.1541, 0.8459, 0.7693], ["Se", "9b", 0.155, 0.845, 0.2694], ["Se", "9b", 0.1795, 0.8205, 0.0223], ["Se", "9b", 0.1793, 0.8207, 0.5225]], "relaxed_in": "r²SCAN", "starting_structure": "a calculated one from the Materials Project"}, "ground_state": {"method": "r²SCAN", "program": "our DFT code", "energy_above_hull_meV_per_atom": 0, "magnetic_order": "ferrimagnetic"}, "run_times": {"this_property": ["Our DFT code, r²SCAN single point with Bader charges (28 atoms, 196 k-points, spin-polarised): 5.7 min on 16 vCPUs (AMD EPYC)."]}}